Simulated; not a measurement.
{"formula": "LaGdO2Br2", "space_group": "P4mm", "property": "relaxed structure and formation energy", "method": {"name": "r²SCAN+rVV10", "program": "dft"}, "notes": ["The hull is built from a list of measured and predicted phases of these elements, in the same method. Most of those were relaxed by a learned potential and then loosely by DFT, which in a few left the potential's cell as it was.", "A label such as Br1 counts that element's sites, in the structure's order.", "Our list of phases has no other structure of this formula, so none was compared.", "Its gap is called direct or indirect in the zone of the magnetic cell, which is twice as large as the crystal's primitive cell and folds its bands.", "The gap in r²SCAN+rVV10 is typically 20 to 30% too narrow, by our tests.", "r²SCAN+rVV10 can choose the wrong magnetic order, or give one to a crystal that really has none."], "values": {"formation_energy_eV_per_atom": -3.257, "energy_above_hull_meV_per_atom": 18, "cohesive_energy_eV_per_atom": 6.12, "band_gap_eV": 4.26, "gap_is_direct": true, "least_direct_gap_eV": 4.26, "density_g_per_cm3": 6.55, "volume_Å3_per_atom": 20.61, "magnetic_order": "antiferromagnetic", "kind_of_order_is_decided_in_this_method": true, "net_moment_μB_per_formula_unit": 0.0, "dimensions_of_bonding": 3, "is_polar": true, "nearest_neighbours_Å": {"Gd–O": 2.29, "La–O": 2.37, "La–Br": 3.23, "Gd–Br": 3.24}, "neighbours": {"La": "4 O at 2.37 Å, 5 Br (4 at 3.23 and 1 at 3.75 Å) and 4 Gd at 3.69 Å [1 more Br at 3.91 Å]", "Gd": "4 O at 2.29 Å, 6 Br (4 at 3.24, 1 at 3.78 and 1 at 3.89 Å) and 4 La at 3.69 Å", "O": "2 Gd at 2.29 Å and 2 La at 2.37 Å", "Br1": "4 Gd at 3.24 Å and 1 La at 3.75 Å", "Br2": "4 La at 3.23 Å and 2 Gd at 3.78 and 3.89 Å"}, "lowest_mixture_of_other_formulas": [{"formula": "GdOBr", "space_group": "P4/nmm", "share_of_atoms": 0.5, "formation_energy_eV_per_atom": -3.216, "structure_is_from": "the Materials Project"}, {"formula": "LaOBr", "space_group": "P4/nmm", "share_of_atoms": 0.5, "formation_energy_eV_per_atom": -3.334, "structure_is_from": "the Materials Project"}], "energy_above_that_mixture_meV_per_atom": 18}, "structure": {"cell": {"a": 4.017, "c": 7.664}, "sites": [["La", "1a", 0, 0, 0], ["Gd", "1b", 0.5, 0.5, 0.3076], ["O", "2c", 0.5, 0, 0.1641], ["Br", "1a", 0, 0, 0.5103], ["Br", "1b", 0.5, 0.5, 0.8005]], "relaxed_in": "r²SCAN+rVV10", "before_relaxation": {"source": "a calculated one from the Materials Project", "space_group": "P4mm", "cell": {"a": 4.035, "c": 8.049}, "sites": [["La", "1a", 0, 0, 0], ["Gd", "1b", 0.5, 0.5, 0.2962], ["O", "2c", 0.5, 0, 0.157], ["Br", "1a", 0, 0, 0.4991], ["Br", "1b", 0.5, 0.5, 0.8008]]}}, "notes_on_the_results": {"notes": ["DFT reaches this structure both by itself and after a learned potential has taken the relaxation's first steps. No distortion of lower symmetry was looked for, except any that an order of spins or orbitals brings, so the crystal may be unstable against one.", "Through its 4 O and 5 Br, La shares faces with 4 La and 4 Gd, edges with 4 Gd, and corners with 4 La. Through its 4 O and 6 Br, Gd shares faces with 4 La and 4 Gd, edges with 4 La, and corners with 6 Gd.", "The crystal's strongest bonds, judged by their lengths, formed layers before its relaxation, and now form a three-dimensional network. A bond that joins them, La–Br, has shortened from 4.03 to 3.75 Å.", "The formation energy is relative to double hcp La, ferromagnetic hcp Gd, O₂ molecules and solid Br₂."], "on_the_method": {"known_error": "On compounds with a large volume per atom in our tests, it missed measured formation enthalpies by 0.06 eV per atom and volumes by 1.7% on average. Its competing phases and elements may have used any of our builds. Put on one zero, their energies agreed within 0.13 meV per atom in nine of ten, but about one magnetic run in fifty ended in another state."}}, "run_times": {"relaxation_and_ground_state": ["r²SCAN+rVV10 single point, 9 runs (spin-polarised): from 8 s to 21 s (both of those: 12 atoms, 32 k-points, light settings) on 4 vCPUs, summing to 2.2 min.", "r²SCAN+rVV10 relaxation, 3 runs (6 atoms, spin-polarised): from 16 s (64 k-points, 2 steps) to 40 s (64 k-points, 8 steps) on 4 vCPUs (Intel Xeon), summing to 94 s.", "r²SCAN+rVV10 relaxation, 3 runs (spin-polarised, 2 steps): from 8 s (12 atoms, 150 k-points) to 12 s (6 atoms, 300 k-points) on 16 vCPUs, summing to 29 s.", "r²SCAN+rVV10 single point with band energies, 2 runs (12 atoms, 150 k-points, spin-polarised): 6 s (bands at 3 k-points) and 12 s (bands at 46 k-points) on 16 vCPUs (AMD EPYC).", "Together these used 28 vCPU-minutes."]}}